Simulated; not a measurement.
{"material": "amorphous Y₀.₇Ca₀.₃O₁.₃₅ on GaN", "family": "amorphous insulators on GaN and silicon carbide", "design": {"channel": "GaN", "host": "Y", "guest": "Ca", "share": 0.3, "nitrogen": 0}, "what": "one periodic stack of amorphous Y₀.₇Ca₀.₃O₁.₃₅ and GaN(0001), with two interfaces", "formula": "Ca14Ga120Y32H18N120O71", "method": "Quenched from the melt with the learned potential PET-MAD, and partly relaxed in r²SCAN with the channel's inner planes held. The barriers use this stack's line-up, HSE06 edges for the channel, and dielectric-dependent PBE0 edges for the vibrating glass. The channel is two mirrored halves, whose backs are capped with hydrogen and face each other across a gap.", "check_against_measurements": {"summary": "Barriers for holes were compared with 18 photoemission values from three groups, mostly of simple oxides on GaN. A change of insulator within one group's values was 0.63 eV off, against 1.03 eV for predicting no change, but among the metal oxides alone it was hardly better than predicting no change. Barriers for electrons failed the same check (1.6 eV off, no better than no change), and oxynitrides, the interface's own dipole and the other properties are unchecked.", "properties": {"barrier for holes": {"bar": "missed, with an error in a change of 0.63 eV, where 0.5 was allowed and predicting no change gives 1.03", "least_change_taken_as_resolved": "0.65 eV"}}, "failed": {"barrier for electrons": "an error in a change of 1.63 eV, against a bar of 0.50 and 1.60 for predicting no change"}}, "known_limit": "Against 12 measured cases on GaN and SiC, ten of this method's conduction edges were within about 0.8 eV, as often high as low. MgO's was about 3 eV too low, and that of an oxide of Al and Ti 1.5 eV too high. So a change in the barrier for electrons between insulators was no better than predicting none.", "caveats": ["By our own rule, a cell is partly crystallised if its cations' strongest Bragg peak is over half a perfect crystal's. Glassy ones have 0.15 to 0.4 of it, and some lie between.", "The hybrid's gaps of these glasses can miss those of real films by about 2 eV either way. Silica's is 9.9 eV against a measured 8.9 (Afanas'ev and Stesmans, 2000), and MgO's barriers on GaN are 2.3 eV for holes and 0.1 for electrons, against a measured 1.2 and 2.8 (Supardan and colleagues, 2019)."], "quench_ps": 13.8, "partly_crystallised": false, "strongest_bragg_peak_of_the_cations": 0.358, "barriers_ev": {"electrons": 1.391, "holes": 0.991}, "r2scan_gap_at_one_k_point_ev": 2.329, "largest_force_left_ev_angstrom": 0.044, "structure_from_learned_potential": {"lattice_angstrom": [[9.567, 5.524, 0.0], [-9.567, 5.524, 0.0], [0.0, 0.0, 48.003]], "sites_fractional": [["Ga", 0.0046, 0.5093, 0.5858], ["Ga", 0.1675, 0.8352, 0.585], ["Ga", 0.0047, 0.0004, 0.5837], ["Ga", 0.1667, 0.334, 0.5759], ["Ga", 0.3385, 0.6686, 0.5833], ["Ga", 0.3397, 0.179, 0.5853], ["Ga", 0.5039, 0.5027, 0.5869], ["Ga", 0.673, 0.8456, 0.5858], ["Ga", 0.4936, 0.9969, 0.5828], ["Ga", 0.6702, 0.3332, 0.5888], ["Ga", 0.8337, 0.6713, 0.5834], ["Ga", 0.8325, 0.1667, 0.5855], ["N", 0.1708, 0.6702, 0.571], ["N", 0.33, 0.0063, 0.5712], ["N", 0.1701, 0.1693, 0.5699], ["N", 0.3372, 0.499, 0.5706], ["N", 0.5039, 0.8353, 0.5703], ["N", 0.5095, 0.3405, 0.5722], ["N", 0.6652, 0.672, 0.572], ["N", 0.8408, 0.007, 0.5709], ["N", 0.6663, 0.1673, 0.5721], ["N", 0.8333, 0.5002, 0.5725], ["N", 0.0023, 0.8341, 0.5702], ["N", 0.9997, 0.3379, 0.572], ["Ga", 0.1669, 0.6674, 0.5305], ["Ga", 0.3323, 0.0006, 0.5306], ["Ga", 0.1673, 0.1647, 0.5292], ["Ga", 0.3366, 0.5019, 0.5295], ["Ga", 0.5015, 0.8339, 0.5301], ["Ga", 0.5022, 0.3347, 0.5314], ["Ga", 0.6661, 0.6676, 0.5311], ["Ga", 0.8338, 0.0005, 0.5305], ["Ga", 0.6664, 0.1675, 0.5311], ["Ga", 0.8322, 0.4992, 0.5313], ["Ga", 0.0005, 0.8331, 0.5301], ["Ga", 0.9974, 0.3338, 0.5299], ["N", 0.0, 0.5, 0.5171], ["N", 0.1667, 0.8333, 0.5171], ["N", 0.0, 0.0, 0.5171], ["N", 0.1667, 0.3333, 0.5171], ["N", 0.3333, 0.6667, 0.5171], ["N", 0.3333, 0.1667, 0.5171], ["N", 0.5, 0.5, 0.5171], ["N", 0.6667, 0.8333, 0.5171], ["N", 0.5, 0.0, 0.5171], ["N", 0.6667, 0.3333, 0.5171], ["N", 0.8333, 0.6667, 0.5171], ["N", 0.8333, 0.1667, 0.5171], ["Ga", 0.0, 0.5, 0.4763], ["Ga", 0.1667, 0.8333, 0.4763], ["Ga", 0.0, 0.0, 0.4763], ["Ga", 0.1667, 0.3333, 0.4763], ["Ga", 0.3333, 0.6667, 0.4763], ["Ga", 0.3333, 0.1667, 0.4763], ["Ga", 0.5, 0.5, 0.4763], ["Ga", 0.6667, 0.8333, 0.4763], ["Ga", 0.5, 0.0, 0.4763], ["Ga", 0.6667, 0.3333, 0.4763], ["Ga", 0.8333, 0.6667, 0.4763], ["Ga", 0.8333, 0.1667, 0.4763], ["N", 0.1667, 0.6667, 0.463], ["N", 0.3333, 1.0, 0.463], ["N", 0.1667, 0.1667, 0.463], ["N", 0.3333, 0.5, 0.463], ["N", 0.5, 0.8333, 0.463], ["N", 0.5, 0.3333, 0.463], ["N", 0.6667, 0.6667, 0.463], ["N", 0.8333, 1.0, 0.463], ["N", 0.6667, 0.1667, 0.463], ["N", 0.8333, 0.5, 0.463], ["N", 0.0, 0.8333, 0.463], ["N", 1.0, 0.3333, 0.463], ["Ga", 0.1667, 0.6667, 0.4222], ["Ga", 0.3333, 1.0, 0.4222], ["Ga", 0.1667, 0.1667, 0.4222], ["Ga", 0.3333, 0.5, 0.4222], ["Ga", 0.5, 0.8333, 0.4222], ["Ga", 0.5, 0.3333, 0.4222], ["Ga", 0.6667, 0.6667, 0.4222], ["Ga", 0.8333, 1.0, 0.4222], ["Ga", 0.6667, 0.1667, 0.4222], ["Ga", 0.8333, 0.5, 0.4222], ["Ga", 0.0, 0.8333, 0.4222], ["Ga", 1.0, 0.3333, 0.4222], ["N", 0.0, 0.5, 0.4089], ["N", 0.1667, 0.8333, 0.4089], ["N", 0.0, 0.0, 0.4089], ["N", 0.1667, 0.3333, 0.4089], ["N", 0.3333, 0.6667, 0.4089], ["N", 0.3333, 0.1667, 0.4089], ["N", 0.5, 0.5, 0.4089], ["N", 0.6667, 0.8333, 0.4089], ["N", 0.5, 0.0, 0.4089], ["N", 0.6667, 0.3333, 0.4089], ["N", 0.8333, 0.6667, 0.4089], ["N", 0.8333, 0.1667, 0.4089], ["Ga", 0.0, 0.5, 0.3681], ["Ga", 0.1667, 0.8333, 0.3681], ["Ga", 0.0, 0.0, 0.3681], ["Ga", 0.1667, 0.3333, 0.3681], ["Ga", 0.3333, 0.6667, 0.3681], ["Ga", 0.3333, 0.1667, 0.3681], ["Ga", 0.5, 0.5, 0.3681], ["Ga", 0.6667, 0.8333, 0.3681], ["Ga", 0.5, 0.0, 0.3681], ["Ga", 0.6667, 0.3333, 0.3681], ["Ga", 0.8333, 0.6667, 0.3681], ["Ga", 0.8333, 0.1667, 0.3681], ["N", 0.1667, 0.6667, 0.3547], ["N", 0.3333, 1.0, 0.3547], ["N", 0.1667, 0.1667, 0.3547], ["N", 0.3333, 0.5, 0.3547], ["N", 0.5, 0.8333, 0.3547], ["N", 0.5, 0.3333, 0.3547], ["N", 0.6667, 0.6667, 0.3547], ["N", 0.8333, 1.0, 0.3547], ["N", 0.6667, 0.1667, 0.3547], ["N", 0.8333, 0.5, 0.3547], ["N", 0.0, 0.8333, 0.3547], ["N", 1.0, 0.3333, 0.3547], ["H", 0.3333, 1.0, 0.3335], ["H", 0.1667, 0.1667, 0.3335], ["H", 0.3333, 0.5, 0.3335], ["H", 0.5, 0.8333, 0.3335], ["H", 0.6667, 0.6667, 0.3335], ["H", 0.6667, 0.1667, 0.3335], ["H", 0.8333, 0.5, 0.3335], ["H", 0.0, 0.8333, 0.3335], ["H", 1.0, 0.3333, 0.3335], ["Ga", 0.0016, 0.4973, 0.0068], ["Ga", 0.1601, 0.8232, 0.9981], ["Ga", 0.0085, 0.9941, 0.9984], ["Ga", 0.1613, 0.3271, 0.9978], ["Ga", 0.3454, 0.6648, 0.9985], ["Ga", 0.3363, 0.1692, 0.0091], ["Ga", 0.5037, 0.5058, 0.9992], ["Ga", 0.6791, 0.8424, 0.9992], ["Ga", 0.4954, 0.9941, 0.9979], ["Ga", 0.6663, 0.3211, 0.999], ["Ga", 0.8282, 0.6588, 0.997], ["Ga", 0.8322, 0.1654, 0.0008], ["N", 0.1735, 0.6643, 0.0126], ["N", 0.3273, 0.9948, 0.0128], ["N", 0.1669, 0.1653, 0.0139], ["N", 0.331, 0.493, 0.0126], ["N", 0.5054, 0.8343, 0.0129], ["N", 0.5055, 0.3372, 0.0133], ["N", 0.6702, 0.6693, 0.013], ["N", 0.8468, 0.0048, 0.0136], ["N", 0.6602, 0.1569, 0.0142], ["N", 0.831, 0.4937, 0.0126], ["N", 0.9959, 0.8226, 0.0127], ["N", 0.0014, 0.3317, 0.0145], ["Ga", 0.1697, 0.6681, 0.0542], ["Ga", 0.333, 0.9969, 0.0545], ["Ga", 0.1637, 0.1663, 0.0548], ["Ga", 0.3328, 0.499, 0.0533], ["Ga", 0.5015, 0.8338, 0.0534], ["Ga", 0.5033, 0.3368, 0.0548], ["Ga", 0.6678, 0.668, 0.0535], ["Ga", 0.835, 0.0002, 0.0538], ["Ga", 0.6655, 0.165, 0.054], ["Ga", 0.8315, 0.4999, 0.0542], ["Ga", 0.9989, 0.8318, 0.0532], ["Ga", 0.0002, 0.3315, 0.055], ["N", 0.0, 0.5, 0.0674], ["N", 0.1667, 0.8333, 0.0674], ["N", 0.0, 0.0, 0.0674], ["N", 0.1667, 0.3333, 0.0674], ["N", 0.3333, 0.6667, 0.0674], ["N", 0.3333, 0.1667, 0.0674], ["N", 0.5, 0.5, 0.0674], ["N", 0.6667, 0.8333, 0.0674], ["N", 0.5, 0.0, 0.0674], ["N", 0.6667, 0.3333, 0.0674], ["N", 0.8333, 0.6667, 0.0674], ["N", 0.8333, 0.1667, 0.0674], ["Ga", 0.0, 0.5, 0.1082], ["Ga", 0.1667, 0.8333, 0.1082], ["Ga", 0.0, 0.0, 0.1082], ["Ga", 0.1667, 0.3333, 0.1082], ["Ga", 0.3333, 0.6667, 0.1082], ["Ga", 0.3333, 0.1667, 0.1082], ["Ga", 0.5, 0.5, 0.1082], ["Ga", 0.6667, 0.8333, 0.1082], ["Ga", 0.5, 0.0, 0.1082], ["Ga", 0.6667, 0.3333, 0.1082], ["Ga", 0.8333, 0.6667, 0.1082], ["Ga", 0.8333, 0.1667, 0.1082], ["N", 0.1667, 0.6667, 0.1215], ["N", 0.3333, 1.0, 0.1215], ["N", 0.1667, 0.1667, 0.1215], ["N", 0.3333, 0.5, 0.1215], ["N", 0.5, 0.8333, 0.1215], ["N", 0.5, 0.3333, 0.1215], ["N", 0.6667, 0.6667, 0.1215], ["N", 0.8333, 1.0, 0.1215], ["N", 0.6667, 0.1667, 0.1215], ["N", 0.8333, 0.5, 0.1215], ["N", 0.0, 0.8333, 0.1215], ["N", 1.0, 0.3333, 0.1215], ["Ga", 0.1667, 0.6667, 0.1623], ["Ga", 0.3333, 1.0, 0.1623], ["Ga", 0.1667, 0.1667, 0.1623], ["Ga", 0.3333, 0.5, 0.1623], ["Ga", 0.5, 0.8333, 0.1623], ["Ga", 0.5, 0.3333, 0.1623], ["Ga", 0.6667, 0.6667, 0.1623], ["Ga", 0.8333, 1.0, 0.1623], ["Ga", 0.6667, 0.1667, 0.1623], ["Ga", 0.8333, 0.5, 0.1623], ["Ga", 0.0, 0.8333, 0.1623], ["Ga", 1.0, 0.3333, 0.1623], ["N", 0.0, 0.5, 0.1756], ["N", 0.1667, 0.8333, 0.1756], ["N", 0.0, 0.0, 0.1756], ["N", 0.1667, 0.3333, 0.1756], ["N", 0.3333, 0.6667, 0.1756], ["N", 0.3333, 0.1667, 0.1756], ["N", 0.5, 0.5, 0.1756], ["N", 0.6667, 0.8333, 0.1756], ["N", 0.5, 0.0, 0.1756], ["N", 0.6667, 0.3333, 0.1756], ["N", 0.8333, 0.6667, 0.1756], ["N", 0.8333, 0.1667, 0.1756], ["Ga", 0.0, 0.5, 0.2164], ["Ga", 0.1667, 0.8333, 0.2164], ["Ga", 0.0, 0.0, 0.2164], ["Ga", 0.1667, 0.3333, 0.2164], ["Ga", 0.3333, 0.6667, 0.2164], ["Ga", 0.3333, 0.1667, 0.2164], ["Ga", 0.5, 0.5, 0.2164], ["Ga", 0.6667, 0.8333, 0.2164], ["Ga", 0.5, 0.0, 0.2164], ["Ga", 0.6667, 0.3333, 0.2164], ["Ga", 0.8333, 0.6667, 0.2164], ["Ga", 0.8333, 0.1667, 0.2164], ["N", 0.1667, 0.6667, 0.2298], ["N", 0.3333, 1.0, 0.2298], ["N", 0.1667, 0.1667, 0.2298], ["N", 0.3333, 0.5, 0.2298], ["N", 0.5, 0.8333, 0.2298], ["N", 0.5, 0.3333, 0.2298], ["N", 0.6667, 0.6667, 0.2298], ["N", 0.8333, 1.0, 0.2298], ["N", 0.6667, 0.1667, 0.2298], ["N", 0.8333, 0.5, 0.2298], ["N", 0.0, 0.8333, 0.2298], ["N", 1.0, 0.3333, 0.2298], ["H", 0.3333, 1.0, 0.251], ["H", 0.1667, 0.1667, 0.251], ["H", 0.3333, 0.5, 0.251], ["H", 0.5, 0.8333, 0.251], ["H", 0.6667, 0.6667, 0.251], ["H", 0.6667, 0.1667, 0.251], ["H", 0.8333, 0.5, 0.251], ["H", 0.0, 0.8333, 0.251], ["H", 1.0, 0.3333, 0.251], ["Y", 0.1708, 0.8341, 0.7716], ["O", 0.454, 0.9615, 0.6198], ["O", 0.2691, 0.9228, 0.9081], ["Y", 0.1097, 0.2541, 0.8375], ["O", 0.2224, 0.5701, 0.9105], ["Y", 0.6976, 0.6236, 0.8723], ["Y", 0.0365, 0.5916, 0.8385], ["O", 0.8428, 0.145, 0.9037], ["Ca", 0.0356, 0.359, 0.8975], ["O", 0.1134, 0.0791, 0.6773], ["O", 0.4523, 0.9798, 0.9605], ["O", 0.7796, 0.8096, 0.9039], ["Ca", 0.968, 0.7992, 0.9345], ["O", 0.6201, 0.0294, 0.8459], ["Ca", 0.2877, 0.4615, 0.6478], ["O", 0.8112, 0.6275, 0.9591], ["Ca", 0.909, 0.8378, 0.8219], ["O", 0.6704, 0.4225, 0.8933], ["Y", 0.496, 0.8109, 0.8211], ["Y", 0.317, 0.776, 0.6479], ["Y", 0.7732, 0.533, 0.7136], ["O", 0.1768, 0.4538, 0.7298], ["O", 0.2213, 0.326, 0.8812], ["O", 0.7085, 0.5536, 0.6718], ["O", 0.042, 0.0156, 0.6209], ["O", 0.423, 0.14, 0.8586], ["O", 0.9084, 0.7412, 0.7359], ["Y", 0.807, 0.4578, 0.7845], ["O", 0.2742, 0.7683, 0.7388], ["O", 0.8297, 0.1877, 0.9642], ["O", 0.2837, 0.2779, 0.8135], ["O", 0.1593, 0.8232, 0.6239], ["O", 0.2562, 0.6056, 0.6777], ["Y", 0.6246, 0.4379, 0.9374], ["Ca", 0.1603, 0.484, 0.777], ["Ca", 0.1258, 0.1487, 0.7713], ["O", 0.5682, 0.7537, 0.7304], ["O", 0.6298, 0.3013, 0.7153], ["O", 0.5181, 0.527, 0.9613], ["Ca", 0.3151, 0.4348, 0.9368], ["O", 0.7849, 0.1506, 0.6826], ["Y", 0.6787, 0.701, 0.6455], ["O", 0.3033, 0.3145, 0.7438], ["O", 0.5186, 0.8703, 0.9062], ["O", 0.346, 0.2182, 0.6228], ["Y", 0.1229, 0.5999, 0.7108], ["Y", 0.919, 0.3504, 0.654], ["O", 0.7242, 0.8837, 0.9623], ["Ca", 0.6571, 0.306, 0.8524], ["Y", 0.3377, 0.5821, 0.8742], ["Y", 0.9695, 0.6677, 0.6498], ["O", 0.0535, 0.993, 0.9609], ["O", 0.8352, 0.6923, 0.6213], ["Ca", 0.3743, 0.9682, 0.7059], ["Ca", 0.9335, 0.0926, 0.9436], ["O", 0.3114, 0.7497, 0.8514], ["O", 0.6682, 0.3115, 0.6282], ["Y", 0.7759, 0.2409, 0.7292], ["Y", 0.3018, 0.7759, 0.9349], ["O", 0.5856, 0.023, 0.7299], ["Ca", 0.7268, 0.7381, 0.7598], ["Y", 0.1488, 0.2604, 0.7042], ["O", 0.1482, 0.797, 0.9604], ["Y", 0.4085, 0.9471, 0.8745], ["Y", 0.7947, 0.1383, 0.8068], ["Y", 0.2234, 0.0286, 0.6464], ["O", 0.7473, 0.2356, 0.7735], ["O", 0.5035, 0.8992, 0.6743], ["Y", 0.5191, 0.3493, 0.6556], ["O", 0.8426, 0.3876, 0.8256], ["O", 0.0223, 0.2594, 0.7958], ["O", 0.7062, 0.8835, 0.6235], ["O", 0.3401, 0.6426, 0.6203], ["Y", 0.4663, 0.2628, 0.7452], ["O", 0.9928, 0.0852, 0.7301], ["Ca", 0.2907, 0.0573, 0.945], ["O", 0.9329, 0.51, 0.6831], ["O", 0.3812, 0.6698, 0.9609], ["Y", 0.0365, 0.9264, 0.7115], ["O", 0.6708, 0.9196, 0.7895], ["O", 0.544, 0.4452, 0.8465], ["O", 0.6372, 0.2884, 0.9619], ["O", 0.5067, 0.5086, 0.6259], ["O", 0.1456, 0.8236, 0.6809], ["O", 0.9045, 0.4708, 0.7409], ["O", 0.8138, 0.8699, 0.6784], ["O", 0.537, 0.3062, 0.7883], ["Y", 0.4863, 0.8574, 0.7593], ["O", 0.1127, 0.9611, 0.798], ["Y", 0.4096, 0.3086, 0.8824], ["Y", 0.4995, 0.4734, 0.8041], ["O", 0.8314, 0.1727, 0.624], ["O", 0.3988, 0.2715, 0.9267], ["O", 0.132, 0.2968, 0.9607], ["O", 0.0711, 0.2924, 0.6627], ["O", 0.7393, 0.6243, 0.7972], ["Y", 0.7441, 0.9653, 0.8751], ["Ca", 0.3535, 0.1106, 0.8129], ["Ca", 0.6558, 0.1171, 0.9371], ["O", 0.375, 0.912, 0.7928], ["O", 0.911, 0.6864, 0.8534], ["O", 0.0563, 0.6207, 0.7938], ["O", 0.3781, 0.4011, 0.6853], ["O", 0.4104, 0.6243, 0.7903], ["O", 0.5932, 0.5088, 0.7415], ["Y", 0.606, 0.095, 0.6479], ["O", 0.4948, 0.5511, 0.9013], ["O", 0.1113, 0.4504, 0.8533], ["Y", 0.9227, 0.0566, 0.6496], ["O", 0.0056, 0.5215, 0.6243], ["Y", 0.4171, 0.528, 0.7234], ["Y", 0.59, 0.7374, 0.9328], ["Y", 0.6713, 0.9271, 0.7002], ["O", 0.9076, 0.0483, 0.8415], ["O", 0.5932, 0.7408, 0.8519], ["O", 0.2466, 0.0233, 0.7384], ["O", 0.4356, 0.1228, 0.6684]]}, "structure_after_r2scan": {"lattice_angstrom": [[9.567, 5.524, 0.0], [-9.567, 5.524, 0.0], [0.0, 0.0, 48.003]], "sites_fractional": [["Ga", 0.0024, 0.5086, 0.586], ["Ga", 0.1652, 0.8346, 0.5851], ["Ga", 0.0023, 0.0, 0.5839], ["Ga", 0.1654, 0.3334, 0.5763], ["Ga", 0.336, 0.6675, 0.5836], ["Ga", 0.3375, 0.1776, 0.5853], ["Ga", 0.5014, 0.5018, 0.5869], ["Ga", 0.6709, 0.8443, 0.5857], ["Ga", 0.4913, 0.9951, 0.5831], ["Ga", 0.6674, 0.3319, 0.5888], ["Ga", 0.8314, 0.6707, 0.5837], ["Ga", 0.8299, 0.1655, 0.5857], ["N", 0.1687, 0.6697, 0.5711], ["N", 0.3283, 0.0052, 0.5712], ["N", 0.1683, 0.1684, 0.5699], ["N", 0.3355, 0.4988, 0.5706], ["N", 0.5015, 0.8338, 0.5704], ["N", 0.5072, 0.3396, 0.5722], ["N", 0.6633, 0.671, 0.5719], ["N", 0.8387, 0.0064, 0.5708], ["N", 0.6636, 0.1659, 0.5722], ["N", 0.8313, 0.4997, 0.5726], ["N", 0.0002, 0.8336, 0.5704], ["N", 0.998, 0.3372, 0.5722], ["Ga", 0.1667, 0.6674, 0.5307], ["Ga", 0.3321, 0.0005, 0.5308], ["Ga", 0.1671, 0.1647, 0.5295], ["Ga", 0.3364, 0.5019, 0.5297], ["Ga", 0.5011, 0.8337, 0.5303], ["Ga", 0.5021, 0.3347, 0.5315], ["Ga", 0.6659, 0.6675, 0.5312], ["Ga", 0.8337, 0.0005, 0.5307], ["Ga", 0.6659, 0.1672, 0.5313], ["Ga", 0.8319, 0.4992, 0.5315], ["Ga", 0.0002, 0.833, 0.5303], ["Ga", 0.9972, 0.3338, 0.5302], ["N", 0.0, 0.5, 0.5171], ["N", 0.1667, 0.8333, 0.5171], ["N", 0.0, 0.0, 0.5171], ["N", 0.1667, 0.3333, 0.5171], ["N", 0.3333, 0.6667, 0.5171], ["N", 0.3333, 0.1667, 0.5171], ["N", 0.5, 0.5, 0.5171], ["N", 0.6667, 0.8333, 0.5171], ["N", 0.5, 0.0, 0.5171], ["N", 0.6667, 0.3333, 0.5171], ["N", 0.8333, 0.6667, 0.5171], ["N", 0.8333, 0.1667, 0.5171], ["Ga", 0.0, 0.5, 0.4763], ["Ga", 0.1667, 0.8333, 0.4763], ["Ga", 0.0, 0.0, 0.4763], ["Ga", 0.1667, 0.3333, 0.4763], ["Ga", 0.3333, 0.6667, 0.4763], ["Ga", 0.3333, 0.1667, 0.4763], ["Ga", 0.5, 0.5, 0.4763], ["Ga", 0.6667, 0.8333, 0.4763], ["Ga", 0.5, 0.0, 0.4763], ["Ga", 0.6667, 0.3333, 0.4763], ["Ga", 0.8333, 0.6667, 0.4763], ["Ga", 0.8333, 0.1667, 0.4763], ["N", 0.1667, 0.6667, 0.463], ["N", 0.3333, 1.0, 0.463], ["N", 0.1667, 0.1667, 0.463], ["N", 0.3333, 0.5, 0.463], ["N", 0.5, 0.8333, 0.463], ["N", 0.5, 0.3333, 0.463], ["N", 0.6667, 0.6667, 0.463], ["N", 0.8333, 1.0, 0.463], ["N", 0.6667, 0.1667, 0.463], ["N", 0.8333, 0.5, 0.463], ["N", 0.0, 0.8333, 0.463], ["N", 1.0, 0.3333, 0.463], ["Ga", 0.1667, 0.6667, 0.4222], ["Ga", 0.3333, 1.0, 0.4222], ["Ga", 0.1667, 0.1667, 0.4222], ["Ga", 0.3333, 0.5, 0.4222], ["Ga", 0.5, 0.8333, 0.4222], ["Ga", 0.5, 0.3333, 0.4222], ["Ga", 0.6667, 0.6667, 0.4222], ["Ga", 0.8333, 1.0, 0.4222], ["Ga", 0.6667, 0.1667, 0.4222], ["Ga", 0.8333, 0.5, 0.4222], ["Ga", 0.0, 0.8333, 0.4222], ["Ga", 1.0, 0.3333, 0.4222], ["N", 0.0, 0.5, 0.4089], ["N", 0.1667, 0.8333, 0.4089], ["N", 0.0, 0.0, 0.4089], ["N", 0.1667, 0.3333, 0.4089], ["N", 0.3333, 0.6667, 0.4089], ["N", 0.3333, 0.1667, 0.4089], ["N", 0.5, 0.5, 0.4089], ["N", 0.6667, 0.8333, 0.4089], ["N", 0.5, 0.0, 0.4089], ["N", 0.6667, 0.3333, 0.4089], ["N", 0.8333, 0.6667, 0.4089], ["N", 0.8333, 0.1667, 0.4089], ["Ga", 0.0, 0.5, 0.3681], ["Ga", 0.1667, 0.8333, 0.3681], ["Ga", 0.0, 0.0, 0.3681], ["Ga", 0.1667, 0.3333, 0.3681], ["Ga", 0.3333, 0.6667, 0.3681], ["Ga", 0.3333, 0.1667, 0.3681], ["Ga", 0.5, 0.5, 0.3681], ["Ga", 0.6667, 0.8333, 0.3681], ["Ga", 0.5, 0.0, 0.3681], ["Ga", 0.6667, 0.3333, 0.3681], ["Ga", 0.8333, 0.6667, 0.3681], ["Ga", 0.8333, 0.1667, 0.3681], ["N", 0.1667, 0.6667, 0.3547], ["N", 0.3333, 1.0, 0.3547], ["N", 0.1667, 0.1667, 0.3547], ["N", 0.3333, 0.5, 0.3547], ["N", 0.5, 0.8333, 0.3547], ["N", 0.5, 0.3333, 0.3547], ["N", 0.6667, 0.6667, 0.3547], ["N", 0.8333, 1.0, 0.3547], ["N", 0.6667, 0.1667, 0.3547], ["N", 0.8333, 0.5, 0.3547], ["N", 0.0, 0.8333, 0.3547], ["N", 1.0, 0.3333, 0.3547], ["H", 0.3333, 1.0, 0.3335], ["H", 0.1667, 0.1667, 0.3335], ["H", 0.3333, 0.5, 0.3335], ["H", 0.5, 0.8333, 0.3335], ["H", 0.6667, 0.6667, 0.3335], ["H", 0.6667, 0.1667, 0.3335], ["H", 0.8333, 0.5, 0.3335], ["H", 0.0, 0.8333, 0.3335], ["H", 1.0, 0.3333, 0.3335], ["Ga", 0.0002, 0.4973, 0.0063], ["Ga", 0.1579, 0.8231, 0.9982], ["Ga", 0.0065, 0.9939, 0.9983], ["Ga", 0.16, 0.3268, 0.9981], ["Ga", 0.3428, 0.6646, 0.9985], ["Ga", 0.3355, 0.1697, 0.0091], ["Ga", 0.5022, 0.5067, 0.9989], ["Ga", 0.676, 0.8438, 0.9988], ["Ga", 0.4922, 0.9934, 0.998], ["Ga", 0.6645, 0.3212, 0.9985], ["Ga", 0.8265, 0.6591, 0.9967], ["Ga", 0.8315, 0.1671, 0.0006], ["N", 0.1718, 0.6643, 0.0127], ["N", 0.3256, 0.9949, 0.013], ["N", 0.1656, 0.1645, 0.014], ["N", 0.33, 0.4934, 0.0127], ["N", 0.5029, 0.8341, 0.0129], ["N", 0.5047, 0.3381, 0.0131], ["N", 0.6689, 0.6709, 0.0127], ["N", 0.845, 0.0053, 0.0133], ["N", 0.6587, 0.157, 0.0139], ["N", 0.8297, 0.4938, 0.0124], ["N", 0.9941, 0.8228, 0.0127], ["N", 0.0004, 0.3323, 0.0146], ["Ga", 0.1694, 0.6679, 0.0541], ["Ga", 0.3328, 0.9969, 0.0544], ["Ga", 0.1634, 0.1662, 0.0547], ["Ga", 0.3327, 0.4991, 0.0532], ["Ga", 0.5013, 0.8338, 0.0533], ["Ga", 0.5034, 0.3372, 0.0545], ["Ga", 0.6677, 0.6684, 0.0532], ["Ga", 0.8348, 0.0003, 0.0535], ["Ga", 0.6653, 0.1649, 0.0538], ["Ga", 0.8314, 0.5, 0.0539], ["Ga", 0.9984, 0.8317, 0.0532], ["Ga", 0.0001, 0.3318, 0.0548], ["N", 0.0, 0.5, 0.0674], ["N", 0.1667, 0.8333, 0.0674], ["N", 0.0, 0.0, 0.0674], ["N", 0.1667, 0.3333, 0.0674], ["N", 0.3333, 0.6667, 0.0674], ["N", 0.3333, 0.1667, 0.0674], ["N", 0.5, 0.5, 0.0674], ["N", 0.6667, 0.8333, 0.0674], ["N", 0.5, 0.0, 0.0674], ["N", 0.6667, 0.3333, 0.0674], ["N", 0.8333, 0.6667, 0.0674], ["N", 0.8333, 0.1667, 0.0674], ["Ga", 0.0, 0.5, 0.1082], ["Ga", 0.1667, 0.8333, 0.1082], ["Ga", 0.0, 0.0, 0.1082], ["Ga", 0.1667, 0.3333, 0.1082], ["Ga", 0.3333, 0.6667, 0.1082], ["Ga", 0.3333, 0.1667, 0.1082], ["Ga", 0.5, 0.5, 0.1082], ["Ga", 0.6667, 0.8333, 0.1082], ["Ga", 0.5, 0.0, 0.1082], ["Ga", 0.6667, 0.3333, 0.1082], ["Ga", 0.8333, 0.6667, 0.1082], ["Ga", 0.8333, 0.1667, 0.1082], ["N", 0.1667, 0.6667, 0.1215], ["N", 0.3333, 1.0, 0.1215], ["N", 0.1667, 0.1667, 0.1215], ["N", 0.3333, 0.5, 0.1215], ["N", 0.5, 0.8333, 0.1215], ["N", 0.5, 0.3333, 0.1215], ["N", 0.6667, 0.6667, 0.1215], ["N", 0.8333, 1.0, 0.1215], ["N", 0.6667, 0.1667, 0.1215], ["N", 0.8333, 0.5, 0.1215], ["N", 0.0, 0.8333, 0.1215], ["N", 1.0, 0.3333, 0.1215], ["Ga", 0.1667, 0.6667, 0.1623], ["Ga", 0.3333, 1.0, 0.1623], ["Ga", 0.1667, 0.1667, 0.1623], ["Ga", 0.3333, 0.5, 0.1623], ["Ga", 0.5, 0.8333, 0.1623], ["Ga", 0.5, 0.3333, 0.1623], ["Ga", 0.6667, 0.6667, 0.1623], ["Ga", 0.8333, 1.0, 0.1623], ["Ga", 0.6667, 0.1667, 0.1623], ["Ga", 0.8333, 0.5, 0.1623], ["Ga", 0.0, 0.8333, 0.1623], ["Ga", 1.0, 0.3333, 0.1623], ["N", 0.0, 0.5, 0.1756], ["N", 0.1667, 0.8333, 0.1756], ["N", 0.0, 0.0, 0.1756], ["N", 0.1667, 0.3333, 0.1756], ["N", 0.3333, 0.6667, 0.1756], ["N", 0.3333, 0.1667, 0.1756], ["N", 0.5, 0.5, 0.1756], ["N", 0.6667, 0.8333, 0.1756], ["N", 0.5, 0.0, 0.1756], ["N", 0.6667, 0.3333, 0.1756], ["N", 0.8333, 0.6667, 0.1756], ["N", 0.8333, 0.1667, 0.1756], ["Ga", 0.0, 0.5, 0.2164], ["Ga", 0.1667, 0.8333, 0.2164], ["Ga", 0.0, 0.0, 0.2164], ["Ga", 0.1667, 0.3333, 0.2164], ["Ga", 0.3333, 0.6667, 0.2164], ["Ga", 0.3333, 0.1667, 0.2164], ["Ga", 0.5, 0.5, 0.2164], ["Ga", 0.6667, 0.8333, 0.2164], ["Ga", 0.5, 0.0, 0.2164], ["Ga", 0.6667, 0.3333, 0.2164], ["Ga", 0.8333, 0.6667, 0.2164], ["Ga", 0.8333, 0.1667, 0.2164], ["N", 0.1667, 0.6667, 0.2298], ["N", 0.3333, 1.0, 0.2298], ["N", 0.1667, 0.1667, 0.2298], ["N", 0.3333, 0.5, 0.2298], ["N", 0.5, 0.8333, 0.2298], ["N", 0.5, 0.3333, 0.2298], ["N", 0.6667, 0.6667, 0.2298], ["N", 0.8333, 1.0, 0.2298], ["N", 0.6667, 0.1667, 0.2298], ["N", 0.8333, 0.5, 0.2298], ["N", 0.0, 0.8333, 0.2298], ["N", 1.0, 0.3333, 0.2298], ["H", 0.3333, 1.0, 0.251], ["H", 0.1667, 0.1667, 0.251], ["H", 0.3333, 0.5, 0.251], ["H", 0.5, 0.8333, 0.251], ["H", 0.6667, 0.6667, 0.251], ["H", 0.6667, 0.1667, 0.251], ["H", 0.8333, 0.5, 0.251], ["H", 0.0, 0.8333, 0.251], ["H", 1.0, 0.3333, 0.251], ["Y", 0.1625, 0.8343, 0.7724], ["O", 0.4494, 0.9577, 0.6198], ["O", 0.2586, 0.9205, 0.9085], ["Y", 0.0964, 0.2543, 0.8379], ["O", 0.2123, 0.5695, 0.9109], ["Y", 0.6873, 0.6236, 0.8721], ["Y", 0.0212, 0.5883, 0.8384], ["O", 0.8334, 0.1422, 0.9041], ["Ca", 0.0251, 0.3582, 0.898], ["O", 0.1022, 0.0754, 0.6777], ["O", 0.4465, 0.9785, 0.9608], ["O", 0.7698, 0.8078, 0.9039], ["Ca", 0.9648, 0.7975, 0.9338], ["O", 0.6081, 0.0288, 0.8467], ["Ca", 0.28, 0.4602, 0.6487], ["O", 0.8064, 0.6278, 0.9589], ["Ca", 0.8976, 0.8384, 0.8217], ["O", 0.6632, 0.4239, 0.8932], ["Y", 0.485, 0.8114, 0.8213], ["Y", 0.31, 0.7745, 0.6483], ["Y", 0.7632, 0.5318, 0.7134], ["O", 0.1632, 0.4505, 0.7296], ["O", 0.2093, 0.3254, 0.8818], ["O", 0.7019, 0.5503, 0.6711], ["O", 0.0355, 0.0172, 0.6212], ["O", 0.411, 0.1398, 0.8589], ["O", 0.8951, 0.7394, 0.7354], ["Y", 0.7957, 0.4577, 0.7843], ["O", 0.2626, 0.7654, 0.7396], ["O", 0.8326, 0.196, 0.9641], ["O", 0.2717, 0.2789, 0.8145], ["O", 0.1536, 0.8231, 0.6239], ["O", 0.2535, 0.6068, 0.6786], ["Y", 0.6174, 0.4358, 0.9371], ["Ca", 0.1467, 0.4845, 0.7768], ["Ca", 0.1141, 0.1496, 0.772], ["O", 0.5558, 0.752, 0.7307], ["O", 0.6189, 0.3008, 0.715], ["O", 0.5133, 0.5276, 0.961], ["Ca", 0.3078, 0.436, 0.9367], ["O", 0.7753, 0.1487, 0.6827], ["Y", 0.6713, 0.699, 0.6459], ["O", 0.2902, 0.313, 0.7438], ["O", 0.5087, 0.8695, 0.9064], ["O", 0.3402, 0.2145, 0.6227], ["Y", 0.1139, 0.5994, 0.711], ["Y", 0.9103, 0.3482, 0.6543], ["O", 0.7122, 0.8904, 0.9619], ["Ca", 0.6449, 0.3059, 0.8525], ["Y", 0.3252, 0.5814, 0.8743], ["Y", 0.9623, 0.6658, 0.65], ["O", 0.0457, 0.9898, 0.9608], ["O", 0.8293, 0.6913, 0.6214], ["Ca", 0.3663, 0.9674, 0.7063], ["Ca", 0.9291, 0.0932, 0.9433], ["O", 0.302, 0.7497, 0.8519], ["O", 0.6612, 0.3088, 0.628], ["Y", 0.7637, 0.24, 0.7291], ["Y", 0.2954, 0.7749, 0.9348], ["O", 0.5749, 0.0213, 0.7301], ["Ca", 0.7144, 0.7334, 0.7594], ["Y", 0.1379, 0.2572, 0.7049], ["O", 0.1421, 0.7947, 0.9607], ["Y", 0.3982, 0.9472, 0.8746], ["Y", 0.7825, 0.1401, 0.8071], ["Y", 0.2142, 0.0268, 0.6469], ["O", 0.736, 0.2359, 0.7735], ["O", 0.4966, 0.8979, 0.6745], ["Y", 0.5114, 0.3466, 0.6557], ["O", 0.8292, 0.3862, 0.8255], ["O", 0.011, 0.2611, 0.7964], ["O", 0.7012, 0.8805, 0.6232], ["O", 0.3303, 0.6389, 0.6206], ["Y", 0.4552, 0.265, 0.745], ["O", 0.9841, 0.0819, 0.7308], ["Ca", 0.286, 0.057, 0.9449], ["O", 0.9255, 0.5092, 0.6831], ["O", 0.3736, 0.6674, 0.9609], ["Y", 0.0305, 0.9256, 0.7123], ["O", 0.6583, 0.9214, 0.79], ["O", 0.5332, 0.4439, 0.8467], ["O", 0.6315, 0.2868, 0.9616], ["O", 0.5005, 0.5064, 0.6257], ["O", 0.1397, 0.8217, 0.681], ["O", 0.8931, 0.4694, 0.7407], ["O", 0.8016, 0.8674, 0.6783], ["O", 0.5223, 0.3057, 0.7882], ["Y", 0.4754, 0.8558, 0.7598], ["O", 0.101, 0.961, 0.798], ["Y", 0.3979, 0.3092, 0.8823], ["Y", 0.4875, 0.4734, 0.8044], ["O", 0.8256, 0.1708, 0.6241], ["O", 0.3926, 0.2711, 0.9267], ["O", 0.1296, 0.2942, 0.9612], ["O", 0.0631, 0.2917, 0.663], ["O", 0.7267, 0.6222, 0.797], ["Y", 0.7328, 0.9641, 0.8751], ["Ca", 0.3421, 0.1127, 0.8132], ["Ca", 0.6524, 0.1119, 0.9379], ["O", 0.3642, 0.911, 0.7935], ["O", 0.9003, 0.6871, 0.8533], ["O", 0.0426, 0.6195, 0.7939], ["O", 0.3699, 0.3988, 0.6855], ["O", 0.3971, 0.6239, 0.7908], ["O", 0.5808, 0.5073, 0.7409], ["Y", 0.5981, 0.093, 0.6484], ["O", 0.4839, 0.5498, 0.9011], ["O", 0.0981, 0.4503, 0.8541], ["Y", 0.9134, 0.0543, 0.6502], ["O", 0.9995, 0.5202, 0.6244], ["Y", 0.4032, 0.5271, 0.7233], ["Y", 0.5832, 0.7369, 0.9325], ["Y", 0.6624, 0.9258, 0.701], ["O", 0.8958, 0.0486, 0.8417], ["O", 0.5834, 0.7411, 0.8521], ["O", 0.237, 0.0212, 0.7385], ["O", 0.4267, 0.1196, 0.6684]]}, "definitions": "The barrier for holes is the channel's valence edge less the insulator's, and that for electrons is the insulator's conduction edge less the channel's. By our own rule, the glass's valence edge passes over one filled level for every 20 anions, which in oxides usually puts it 0.2 to 0.7 eV under the highest, and with nitrogen can put it further. Its conduction edge passes over up to as many empty levels that are spread over fewer than ten atoms.", "run_times": ["r²SCAN and HSE06 on the channel's crystal (4 atoms): 11 s on 16 vCPUs (Intel Xeon).", "melt, quench and vibrations of the glass with PET-MAD, 6 runs (101 atoms): 851 to 2,012 s each on 4 vCPUs (AMD EPYC, Intel Xeon).", "r²SCAN relaxation of the glass in the DFT code, 6 runs (101 atoms): 153 to 250 s each on 16 vCPUs (AMD EPYC, Intel Xeon).", "levels of the glass in the DFT code, once with HSE06 and twice with dielectric-dependent PBE0, 6 runs (101 atoms): 224 to 438 s each on 16 vCPUs (AMD EPYC, Intel Xeon).", "melt and quench of the insulator on the channel with PET-MAD, 10 runs (285 atoms): 1,092 to 7,835 s each on 16 vCPUs (AMD EPYC, Intel Xeon).", "r²SCAN relaxation of the stack in the DFT code, 10 runs (375 atoms): 367 to 908 s each on 16 vCPUs (AMD EPYC, Intel Xeon)."]}